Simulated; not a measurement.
{"formula": "La2Pd3AgAs4", "space_group": "P-4m2", "property": "plasma frequency and Fermi velocity", "method": {"name": "r²SCAN", "program": "The DFT code and BoltzTraP2 26.3.1", "known_error": "In our tests on 28 metals, its plasma frequencies missed the measured ones by 13% in the median and were mostly too high, most of all in the magnets Fe and FeSn, at 1.7 and 2.6 times the measured."}, "notes": ["BoltzTraP2 interpolated the bands from 1672 irreducible k-points. The sums over the Fermi surface are at 300 K, without spin–orbit coupling. The plasma frequency is Drude's, unscreened. All electrons are taken to have one mean free path λ, which isn't calculated. Correlations that make electrons heavier are left out."], "structure": {"cell": {"a": 4.486, "c": 10.022}, "sites": [["La", "2g", 0, 0.5, 0.2559], ["Pd", "1a", 0, 0, 0], ["Pd", "2g", 0, 0.5, 0.6126], ["Ag", "1b", 0.5, 0.5, 0], ["As", "1c", 0.5, 0.5, 0.5], ["As", "1d", 0, 0, 0.5], ["As", "2g", 0, 0.5, 0.8606]], "relaxed_in": "r²SCAN", "starting_structure": "a calculated one from the Alexandria database"}, "values": {"plasma_frequency_eV": 3.4, "rms_fermi_velocity_1e5_m_per_s": 5.11, "resistivity_times_mean_free_path_1e-16_ohm_m2": 23.6, "lowest_plasma_frequency_eV": 2.54, "highest_plasma_frequency_eV": 3.76, "resistivity_times_mean_free_path_along_best_axis_1e-16_ohm_m2": 19.2, "resistivity_times_mean_free_path_along_worst_axis_1e-16_ohm_m2": 43.2}, "ground_state": {"method": "r²SCAN", "program": "dft", "energy_above_hull_meV_per_atom": 34, "magnetic_order": "none"}, "notes_on_the_results": {"notes": ["The plasma frequency is 3.76 eV in the ab plane and 2.54 along c, with a root mean square of 3.40. On their own k-mesh, these sums have 0.34 states per eV and atom at the Fermi level.", "The resistivity times λ is 19.2 × 10⁻¹⁶ Ω m² in the ab plane and 43.2 along c, with a harmonic mean of 23.6."]}, "run_times": {"this_property": ["r²SCAN single point with band energies (10 atoms, 216 k-points, bands at 50 k-points): 28 s on 4 vCPUs (AMD EPYC).", "r²SCAN single point with band energies, 9 runs (10 atoms, 216 k-points): from 14 s (bands at 115 k-points) to 52 s (bands at 836 k-points) on 16 vCPUs (AMD EPYC), summing to 5.3 min.", "BoltzTraP2, band interpolation and Boltzmann transport, 5 runs (10 atoms, 6 bands): from 4 s (115 irreducible k-points) to 23 s (1,672 irreducible k-points) on 4 vCPUs (AMD EPYC), summing to 43 s.", "Together these used 90 vCPU-minutes."]}}